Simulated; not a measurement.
{"formula": "GdNiCuSi2", "space_group": "I-4m2", "property": "plasma frequency and Fermi velocity", "method": {"name": "r²SCAN", "program": "The DFT code and BoltzTraP2 26.3.1", "known_error": "In our tests on 28 metals, its plasma frequencies missed the measured ones by 13% in the median and were mostly too high, most of all in the magnets Fe and FeSn, at 1.7 and 2.6 times the measured."}, "notes": ["BoltzTraP2 interpolated the bands from 324 irreducible k-points. The sums over the Fermi surface are at 300 K, without spin–orbit coupling. The plasma frequency is Drude's, unscreened. All electrons are taken to have one mean free path λ, which isn't calculated. Correlations that make electrons heavier are left out.", "These are the figures of the magnetic order that is given, and can change much with that order.", "The remaining notes are on the crystal's structure and ground state.", "r²SCAN can choose the wrong magnetic order in a metal."], "values": {"plasma_frequency_eV": 4.89, "rms_fermi_velocity_1e5_m_per_s": 6.39, "resistivity_times_mean_free_path_1e-16_ohm_m2": 13.6, "lowest_plasma_frequency_eV": 4.7, "highest_plasma_frequency_eV": 5.26, "resistivity_times_mean_free_path_along_best_axis_1e-16_ohm_m2": 12.2, "resistivity_times_mean_free_path_along_worst_axis_1e-16_ohm_m2": 14.4}, "structure": {"cell": {"a": 3.982, "c": 9.685}, "sites": [["Gd", "2a", 0, 0, 0], ["Ni", "2c", 0, 0.5, 0.25], ["Cu", "2d", 0, 0.5, 0.75], ["Si", "4e", 0, 0, 0.3759]], "relaxed_in": "r²SCAN", "starting_structure": "a calculated one from the Open Quantum Materials Database"}, "ground_state": {"method": "r²SCAN", "program": "dft", "energy_above_hull_meV_per_atom": 6, "magnetic_order": "antiferromagnetic"}, "notes_on_the_results": {"notes": ["The plasma frequency is 4.70 eV in the ab plane and 5.26 along c, with a root mean square of 4.89. On their own k-mesh, these sums have 0.34 states per eV and atom at the Fermi level.", "The resistivity times λ is 14.4 × 10⁻¹⁶ Ω m² in the ab plane and 12.2 along c, with a harmonic mean of 13.6."]}, "run_times": {"this_property": ["r²SCAN single point with band energies, 5 runs (10 atoms, 600 k-points, spin-polarised): from 11 s (bands at 60 k-points) to 85 s (bands at 320 k-points) on 16 vCPUs, summing to 2.6 min.", "BoltzTraP2, band interpolation and Boltzmann transport, 3 runs (10 atoms, 10 bands): from 8 s (324 irreducible k-points) to 9 s (140 irreducible k-points) on 4 vCPUs (AMD EPYC), summing to 26 s.", "Together these used 43 vCPU-minutes."]}}